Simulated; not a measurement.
{"formula": "Cs2NbTeS2", "space_group": "C2/m", "property": "orbital make-up of the electronic states", "method": {"name": "r²SCAN+rVV10, with Löwdin's projections of the states", "program": "our DFT code", "known_error": "In our tests on 61 crystals, our DFT code and VASP agreed within 0.05 eV on a centre and 1 point on a share nine times in ten, but another choice of orbitals often changes a share by 10 to 60% of itself, and typically moves a centre by 0.1 eV, or by 0.3 for an early metal's d and 0.7 for a metal's p."}, "notes": ["Our DFT code projects the states on free atoms' orbitals, made orthogonal by Löwdin's method, and our own script averages over energy, so counts and shares are approximate.", "A shell's centre is the mean energy of the middle 80% of its filled states, over all its element's atoms, and its marks are the means around their 10% and 90% points. Its count includes its share of the bonds, so a formally empty shell has one too.", "Energies are from the valence-band top, and states are counted down to −17 eV. A shell may have gaps between its marks, so its centre is a mean and needn't be a level. Weight in a distant band can pull a mark far out, and the centre too.", "The shares of the highest filled and the lowest empty state are means over any states that are degenerate with them. Those within 0.3 eV can differ, since a flatter band nearby can outweigh that state.", "The rest of the states lies in shells that aren't named, such as most elements' outer s, or in no orbital, as between the atoms. Most metals' empty p shells aren't projected on, so their neighbours' counts and shares take in part of that weight.", "The empty d shell of Cs isn't projected on, so the other atoms' shares take in part of that weight.", "These states are calculated without spin–orbit coupling, which would split Cs 5p and Te 5p.", "The remaining notes are on the crystal's structure and ground state.", "Without spin–orbit coupling, a narrow gap in r²SCAN+rVV10 of a compound of Sb, Te, Hg or Tl can be too wide as well as too narrow."], "values": {"filled_shells": {"Cs 5p": {"electrons_per_atom": 6.0, "centre_eV": -8.79, "lower_mark_eV": -9.0, "upper_mark_eV": -8.6}, "Nb 4d": {"electrons_per_atom": 4.0, "centre_eV": null, "lower_mark_eV": null, "upper_mark_eV": -0.1}, "Te 5s": {"electrons_per_atom": 1.8, "centre_eV": -10.43, "lower_mark_eV": -10.6, "upper_mark_eV": -9.0}, "Te 5p": {"electrons_per_atom": 4.8, "centre_eV": -1.68, "lower_mark_eV": -2.7, "upper_mark_eV": -1.1}, "S 3p": {"electrons_per_atom": 4.7, "centre_eV": -3.01, "lower_mark_eV": -4.1, "upper_mark_eV": -1.8}}, "shares_within_0.3_eV_of_the_valence_band_top_percent": {"Nb 4d": 72, "S 3p": 12, "Te 5p": 7, "the rest": 9}, "shares_within_0.3_eV_of_the_conduction_band_bottom_percent": {"Nb 4d": 67, "Te 5p": 12, "S 3p": 10, "the rest": 10}, "shares_of_the_highest_filled_state_percent": {"Nb 4d": 71, "S 3p": 12, "Te 5p": 8, "the rest": 9}, "shares_of_the_lowest_empty_state_percent": {"Nb 4d": 65, "Te 5p": 13, "S 3p": 9, "the rest": 14}}, "structure": {"cell": {"a": 14.492, "b": 7.524, "c": 10.56, "beta": 126.84}, "sites": [["Cs", "4i", 0.0682, 0, 0.3503], ["Cs", "4i", 0.2661, 0, 0.1536], ["Nb", "4i", 0.3958, 0, 0.8395], ["Te", "4i", 0.399, 0, 0.5928], ["S", "4g", 0, 0.2491, 0], ["S", "4i", 0.217, 0, 0.7797]], "relaxed_in": "r²SCAN+rVV10", "starting_structure": "a calculated one from the Open Quantum Materials Database"}, "ground_state": {"method": "r²SCAN+rVV10", "program": "our DFT code", "energy_above_hull_meV_per_atom": 57, "magnetic_order": "none"}, "notes_on_the_results": {"notes": ["Part of Nb 4d lies far down, among the s bands, which pull its lower mark down to −7.4 eV, and can pull its centre too, which comes out at −2.79 eV, so neither is given as a value.", "The highest energy at which Cs 5p holds most of the states is −8.46 eV, and the next band begins 4.10 eV above that."]}, "run_times": {"this_property": ["Our DFT code, r²SCAN+rVV10 single point with density of states (12 atoms, 4×4×4 k-mesh, 9×9×9 k-mesh for the density of states): 47 s on 16 vCPUs (Intel Xeon)."]}}